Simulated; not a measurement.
{"formula": "BiMg2AlO6", "space_group": "R3", "property": "spin–orbit splittings at the band edges", "method": {"name": "r²SCAN with spin–orbit coupling", "program": "dft", "known_error": "In our tests on 11 semiconductors with no atom heavier than tellurium, r²SCAN's split-off energies were typically 5% under the measured ones (in Carrier and Wei, arXiv:cond-mat/0403409), while its gaps are usually too narrow, and its spin splittings have had only one test against measurement (Sakano et al., arXiv:1205.3005)."}, "notes": ["The bands, and so the gap, were made self-consistent with spin–orbit coupling, with no atom moved.", "Coordinates of k are in the reciprocal axes of the conventional cell.", "The remaining notes are on the crystal's structure and ground state.", "The gap in r²SCAN is typically 20 to 30% too narrow, by our tests."], "structure": {"cell": {"a": 5.16, "c": 13.778}, "sites": [["Bi", "3a", 0, 0, 0], ["Mg", "3a", 0, 0, 0.2084], ["Mg", "3a", 0, 0, 0.7125], ["Al", "3a", 0, 0, 0.5014], ["O", "9b", 0.0078, 0.641, 0.7715], ["O", "9b", 0.0443, 0.3807, 0.2651]], "relaxed_in": "r²SCAN", "starting_structure": "a calculated one from the Alexandria database"}, "values": {"r²SCAN_gap_without_the_coupling_eV": 2.13, "r²SCAN_gap_with_the_coupling_eV": 2.15, "valence_top_at": "near k = (0.29, −0.15, 0.07)", "conduction_bottom_at": "Γ", "valence_spin_splitting_meV": 10, "conduction_spin_splitting_meV": 0, "conduction_spin_splitting_coefficient_α_eV_Å": "under 0.05"}, "ground_state": {"method": "r²SCAN", "program": "dft", "energy_above_hull_meV_per_atom": 50, "magnetic_order": "none"}, "notes_on_the_results": {"notes": ["Without the coupling, neither edge is a threefold level that lies clear of the other bands, so no split-off energy is given.", "Spins at the valence edge: the band's two branches lie 10 meV apart. The edge is a valley away from the k-points at which time reversal makes them meet, so it has no linear coefficient. Of such points the band comes nearest to the edge at Γ, 80 meV lower, near which its branches part by 2αk, with α of 0.33 eV Å along [0 0 1] and next to nothing across it.", "Spins at the conduction edge: the band's two branches lie within 1 meV of each other. Near Γ they have no splitting that is linear in k, or one with a coefficient under 0.05 eV Å. The fit gives about 0.010, which is too small to be resolved here."]}, "run_times": {"this_property": ["r²SCAN+SOC single point with band energies (10 atoms, 98 k-points, with a search for the band edges over many further k-points): 12 s on 16 vCPUs (AMD EPYC)."]}}